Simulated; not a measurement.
{"formula": "Pd4Bi", "space_group": "Imma", "property": "relaxed structure and formation energy", "method": {"name": "r²SCAN", "program": "dft", "known_error": "On compounds other than oxides and halides in our tests, it missed measured formation enthalpies by 0.06 eV per atom and volumes by 1.6% on average. Its competing phases and elements may have used any of our builds. Put on one zero, their energies agreed within 0.13 meV per atom in nine of ten, but about one magnetic run in fifty ended in another state."}, "notes": ["A learned potential took the relaxation's first steps, and DFT finished it. No distortion of lower symmetry was looked for, except any that an order of spins or orbitals brings, so the crystal may be unstable against one.", "The values with spin–orbit coupling rest on a further run, with no atom moved. All the others leave it out. In our tests on four compounds of Pb, formation energies lay 0.12 eV per atom below measured enthalpies on average without the coupling, and 0.03 below with it.", "The hull is built from a list of measured and predicted phases of these elements, in the same method. Most of those were relaxed by a learned potential and then loosely by DFT, which in a few left the potential's cell as it was.", "In our tests the cohesive energies of 22 transition metals missed by 0.4 eV per atom on average, and a compound carries its elements' errors in proportion.", "Without spin–orbit coupling, which lowers free atoms of Tl, Pb, Bi and Po, the cohesive energy is too high.", "The states at the Fermi level are averaged over about 0.1 eV.", "A label such as Pd1 counts that element's sites, in the structure's order.", "The formation energy is relative to fcc Pd (ferromagnetic in r²SCAN, unlike the real metal; the moments lower that metal by about 10 meV per Pd atom) and rhombohedral Bi."], "values": {"formation_energy_eV_per_atom": -0.129, "energy_above_hull_meV_per_atom": 84, "cohesive_energy_eV_per_atom": 3.87, "band_gap_eV": 0.0, "states_at_fermi_level_per_eV_per_atom": 0.82, "unenhanced_sommerfeld_coefficient_mJ_per_K2_per_mol_of_atoms": 1.93, "density_g_per_cm3": 12.38, "volume_Å3_per_atom": 17.02, "magnetic_order": "none", "formation_energy_with_spin_orbit_eV_per_atom": -0.082, "band_gap_with_spin_orbit_eV": 0.0, "states_at_fermi_level_with_spin_orbit_per_eV_per_atom": 0.8, "dimensions_of_bonding": 3, "is_polar": false, "nearest_neighbours_Å": {"Pd–Pd": 2.67, "Pd–Bi": 2.81}, "neighbours": {"Pd1": "8 Pd (2 at 2.75, 2 at 2.81 and 4 at 2.92 Å) and 4 Bi at 2.99 Å [cuboctahedron]", "Pd2": "3 Bi (2 at 2.81 and 1 at 2.97 Å) and 10 Pd (4 at 2.86, 4 at 2.92 and 2 at 3.23 Å)", "Pd3": "8 Pd at 2.67 to 3.23 Å and 3 Bi (2 at 2.85 and 1 at 3.15 Å)", "Bi": "13 Pd at 2.81 to 3.15 Å"}, "lowest_mixture_of_other_formulas": [{"formula": "Pd5Bi", "space_group": "C2/m", "share_of_atoms": 0.6, "formation_energy_eV_per_atom": -0.195, "structure_is_from": "Alexandria"}, {"formula": "Pd3Bi", "space_group": "Pmma", "share_of_atoms": 0.4, "formation_energy_eV_per_atom": -0.239, "structure_is_from": "the Materials Project"}], "energy_above_that_mixture_meV_per_atom": 84}, "structure": {"cell": {"a": 4.271, "b": 5.616, "c": 14.195}, "sites": [["Pd", "4a", 0, 0, 0], ["Pd", "4e", 0, 0.25, 0.3999], ["Pd", "8h", 0, 0.0089, 0.1936], ["Bi", "4e", 0, 0.25, 0.6095]], "relaxed_in": "r²SCAN", "before_relaxation": {"source": "a calculated one from the Alexandria database", "space_group": "Imma", "cell": {"a": 4.331, "b": 5.672, "c": 14.278}, "sites": [["Pd", "4a", 0, 0, 0], ["Pd", "4e", 0, 0.25, 0.3992], ["Pd", "8h", 0, 0.0095, 0.1936], ["Bi", "4e", 0, 0.25, 0.6096]]}}, "notes_on_the_results": {"notes": ["Another structure of this formula, one from our own calculations in space group I4/m, lies 81 meV per atom below the crystal. That structure has a formation energy of −0.210 eV per atom and 16.7 Å³ per atom, and is listed with 5 atoms in its primitive cell. On its own mesh of k-points, that structure's gap is zero in r²SCAN.", "No lower state came from starting with parallel or opposed spins."]}, "run_times": {"relaxation_and_ground_state": ["The learned potential PET-MAD, first guess at the structure, which DFT may not use (10 atoms): 13 s on 4 vCPUs (AMD EPYC).", "r²SCAN single point, 9 runs (10 atoms): from 16 s (200 k-points, light settings) to 45 s (560 k-points) on 4 vCPUs (Intel Xeon), summing to 4.1 min.", "r²SCAN single point, 3 runs (10 atoms, 200 k-points, spin-polarised, light settings): 11 to 21 s each on 16 vCPUs (Intel Xeon), summing to 53 s.", "r²SCAN relaxation (10 atoms, 240 k-points, 6 steps): 20 s on 16 vCPUs (Intel Xeon).", "r²SCAN single point with band energies (10 atoms, 240 k-points, bands at 233 k-points): 14 s on 16 vCPUs (Intel Xeon).", "r²SCAN single point with density of states (10 atoms, 135 k-points, 1,080-point k-mesh for the density of states): 9 s on 16 vCPUs (Intel Xeon).", "r²SCAN+SOC single point with density of states (10 atoms, 135 k-points, 1,080-point k-mesh for the density of states): 42 s on 16 vCPUs (Intel Xeon).", "Together these used 54 vCPU-minutes."]}}